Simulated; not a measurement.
{"formula": "Sr2Cu4AsP3", "space_group": "P-4m2", "property": "relaxed structure and formation energy", "method": {"name": "r²SCAN", "program": "dft", "known_error": "On compounds other than oxides and halides in our tests, it missed measured formation enthalpies by 0.06 eV per atom and volumes by 1.6% on average. Its competing phases and elements may have used any of our builds. Put on one zero, their energies agreed within 0.13 meV per atom in nine of ten, but about one magnetic run in fifty ended in another state."}, "notes": ["A learned potential took the relaxation's first steps, and DFT finished it. No distortion of lower symmetry was looked for, except any that an order of spins or orbitals brings, so the crystal may be unstable against one.", "The hull is built from a list of measured and predicted phases of these elements, in the same method. Most of those were relaxed by a learned potential and then loosely by DFT, which in a few left the potential's cell as it was.", "In our tests the cohesive energies of 22 transition metals missed by 0.4 eV per atom on average, and a compound carries its elements' errors in proportion.", "The states at the Fermi level are averaged over about 0.1 eV.", "A label such as Cu1 counts that element's sites, in the structure's order.", "Our list of phases has no other structure of this formula, so none was compared."], "structure": {"cell": {"a": 4.192, "c": 9.796}, "sites": [["Sr", "2g", 0, 0.5, 0.2443], ["Cu", "1a", 0, 0, 0], ["Cu", "1b", 0.5, 0.5, 0], ["Cu", "2g", 0, 0.5, 0.6294], ["As", "1c", 0.5, 0.5, 0.5], ["P", "1d", 0, 0, 0.5], ["P", "2g", 0, 0.5, 0.8705]], "relaxed_in": "r²SCAN", "before_relaxation": {"source": "a calculated one from the Alexandria database", "space_group": "P-4m2", "cell": {"a": 4.217, "c": 9.862}, "sites": [["Sr", "2g", 0, 0.5, 0.2442], ["Cu", "1a", 0, 0, 0], ["Cu", "1b", 0.5, 0.5, 0], ["Cu", "2g", 0, 0.5, 0.6308], ["As", "1c", 0.5, 0.5, 0.5], ["P", "1d", 0, 0, 0.5], ["P", "2g", 0, 0.5, 0.8711]]}}, "values": {"formation_energy_eV_per_atom": -0.619, "energy_above_hull_meV_per_atom": 32, "cohesive_energy_eV_per_atom": 3.84, "band_gap_eV": 0.0, "states_at_fermi_level_per_eV_per_atom": 0.33, "unenhanced_sommerfeld_coefficient_mJ_per_K2_per_mol_of_atoms": 0.78, "density_g_per_cm3": 5.76, "volume_Å3_per_atom": 17.21, "magnetic_order": "none", "dimensions_of_bonding": 3, "is_polar": false, "nearest_neighbours_Å": {"Cu–P": 2.36, "Cu–As": 2.45, "Sr–P": 3.17}, "neighbours": {"Sr": "6 P (4 at 3.17 and 2 at 3.27 Å), 8 Cu (4 at 3.18 and 4 at 3.21 Å) and 2 As at 3.27 Å [1 more P at 3.66 Å]", "Cu1 and Cu2": "4 P at 2.45 Å, 4 Cu at 2.96 Å and 4 Sr at 3.18 Å [CuP₄ tetrahedron, angles 106 to 118°]", "Cu3": "3 P (1 at 2.36 and 2 at 2.45 Å) and 2 As at 2.45 Å [distorted CuP₃As₂ square pyramid]", "As": "4 Cu at 2.45 Å and 4 Sr at 3.27 Å", "P1": "4 Cu at 2.45 Å and 4 Sr at 3.27 Å", "P2": "5 Cu (1 at 2.36 and 4 at 2.45 Å) and 4 Sr at 3.17 Å"}, "lowest_mixture_of_other_formulas": [{"formula": "Sr2Cu3P4", "space_group": "Ibam", "share_of_atoms": 0.491, "formation_energy_eV_per_atom": -0.734, "structure_is_by_analogy": true}, {"formula": "SrCu5P3", "space_group": "Cmcm", "share_of_atoms": 0.245, "formation_energy_eV_per_atom": -0.421, "structure_is_from": "Alexandria"}, {"formula": "SrCu2As2", "space_group": "P4/nmm", "share_of_atoms": 0.182, "formation_energy_eV_per_atom": -0.609, "structure_is_by_analogy": true}, {"formula": "SrCuAs", "space_group": "P6_3/mmc", "share_of_atoms": 0.082, "formation_energy_eV_per_atom": -0.944, "structure_is_from": "the Materials Project"}], "energy_above_that_mixture_meV_per_atom": 32}, "notes_on_the_results": {"notes": ["Through its 2 As and 6 P, Sr shares faces with 4 Sr and 5 Cu, edges with 4 Sr and 4 Cu, and corners with 4 Sr and 12 Cu. Through their 4 P, Cu1 and Cu2 each share edges with 4 Sr and 4 Cu, and corners with 8 Sr and 8 Cu (Cu–P–Cu 118 to 121°). Through its 2 As and 3 P, Cu3 shares faces with 5 Sr, edges with 4 Cu, and corners with 4 Sr and 8 Cu (Cu–As/P–Cu 118 to 121°).", "The formation energy is relative to fcc Sr (ferromagnetic in r²SCAN, unlike the real metal; the moments lower that metal by about 8 meV per Sr atom), fcc Cu, black As (not its usual form) and black P (measured enthalpies usually start from red P or else from white P, which lies higher).", "No lower state came from starting with parallel spins."]}, "run_times": {"relaxation_and_ground_state": ["The learned potential PET-MAD, first guess at the structure, which DFT may not use (10 atoms): 11 s on 4 vCPUs (AMD EPYC).", "r²SCAN single point, 5 runs (10 atoms): from 11 s (196 k-points, light settings) to 22 s (576 k-points) on 4 vCPUs (AMD EPYC), summing to 83 s.", "r²SCAN relaxation (10 atoms, 256 k-points, 5 steps): 14 s on 16 vCPUs (AMD EPYC).", "r²SCAN single point with band energies (10 atoms, 256 k-points, bands at 144 k-points): 14 s on 16 vCPUs (AMD EPYC).", "Together these used 14 vCPU-minutes."]}}